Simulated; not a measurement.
{"title": "Electromigration barriers: the Cu adatom on CuAl(11-1)", "crystal": {"formula": "CuAl", "structure": "space group C2/m", "space group": "C2/m (12)", "r²SCAN conventional cell's edges in Å, and its angles": [11.975, 4.066, 6.854, 90.0, 124.883, 90.0]}, "face": "A bare cut whose top atoms have shifted to the lowest form that was found within its own cell, 0.03 J/m² under the relaxed ideal cut in r²SCAN. The learned potentials PET-MAD and PET-OMat proposed such forms, and DFT relaxed their lowest few. Such a form can have a whole layer shifted, or two atoms exchanged. There was no search for a wider reconstruction or for segregation. It has Al outermost. The face was chosen before that search, among relaxed ideal cuts. Of this plane's 3 cuts this was the lowest in r²SCAN, at the exact composition. Those cuts are all between whole layers. A face with only part of its top layer wasn't among them, and can be lower.", "method": "Plane-wave PAW DFT, in a periodic slab of 81 atoms, 8.5 Å thick, with its lowest layers held, about 15 Å of vacuum and a dipole correction, at the perfect crystal's lattice at 0 K, with no spin–orbit coupling or zero-point energy. The learned potential PET-MAD proposed the starting structures, and gives none of the values. Structures and vibrations are r²SCAN's, without spin, with 0.25 eV of Gaussian smearing and k-points about 0.24 Å⁻¹ apart. Energies are single points on an interpolated mesh that is twice as fine, extrapolated from 0.15 eV of smearing to none, each with a search for lower electronic and magnetic states at 0.32 Å⁻¹. PBEsol and RPBE take those structures, scaled to their own volumes of the crystal. The smooth cutoff's middle is 450 eV in r²SCAN and 360 eV in the others. The vibrations of form 2, the saddle of hop 1, the saddle of hop 2 and the saddle of hop 3 were run separately, in 27 minutes on an H100, and aren't among its listed runs.", "lab_check": "This method missed its lab check. The main method differed from 11 measured barriers of a metal's own adatom, on faces of Al, Cu, Ir, Rh and W, by 22% on average (9 too high), and gave no value for 1 more. Our limit for passing is 20%. Vacancies, formation energies and compounds' faces are unchecked.", "our_tests": "In r²SCAN, on pure metals, larger slabs moved 47 defects' easiest barriers on average by 5% of their mean size (0.29 eV at most, and 8 by over 10%), their formation energies by 10% (0.22 eV, and 22), and 39 activation energies by 4% (0.28 eV, and 7). Denser k-points moved barriers and activation energies by under 1% on average, and δD's prefactor by up to twofold. Compounds' faces weren't tested so. A search can miss a lower form or route. ", "about": "As this defect travels it carries 1 Cu atom with it. A migration barrier is the highest saddle of the lowest route found on which the defect advances without end, over the lowest form that has the same atoms, which needn't lie on that route. How much it carries depends on its number too, so the activation energy adds its formation energy, with atoms taken from or given to the bulk. That is an effective energy at 300 °C, with the chemical potentials that the bulk's single defects set at the exact composition. δD is its number per area in equilibrium, with its vibrations' entropy, times its diffusion coefficient and an atom's volume, on a terrace with no steps or thermal expansion. Neither δD nor the activation energy is given where it forms for under 0.15 eV in this slab, since a face with so cheap a defect wouldn't stay in this form. Rates are from classical harmonic transition-state theory, with the forms in equilibrium with each other, and are poor for barriers under about 0.15 eV. All methods use r²SCAN's vibrations of all the free atoms, in which any mode under 0.7 THz counts as that, but for a saddle's unstable one. Diffusion is that of a walk on the listed hops. A hop with no prefactor of its own takes that of r²SCAN's limiting one, and a form with no vibrations of its own takes the entropy of r²SCAN's lowest. The walk's count of parallel paths can be threefold off. The temperatures stand for a working chip, an accelerated test and the hottest step in making its wiring, at zero pressure. The current's force isn't calculated here. Lengths are in Å, volumes in Å³, charges in e and moments in μB. Bader charges are rough, and are left out where the program found their basins unstable.", "search": {"about": "The potential tried the extra atom's hops, alone and in exchange with a neighbour. The defect could have at most two further misplaced atoms or empty sites, within about 5 Å, and no deeper than 1.6 Å. That width left out its displaced neighbours. A second search, from another seed, went on from the first. It sought no saddle over 7 eV. r²SCAN screened the likely hops by single points, and refined the lowest routes by climbing-image elastic bands.", "on the potential": {"forms": 11, "elastic bands": 199}, "in r²SCAN": {"single points": 34, "relaxations": 5, "elastic bands": 5}}, "effective formation energy of its lowest form, eV": {"r²SCAN": 0.4}, "supercell": [[11.3421, 6.1904, 0.0], [-7.6274, 6.1904, 0.0], [0.0, 0.0, 23.0]], "top layers of the clean face, in r²SCAN": {"Al": {}, "Cu": {}}, "forms, with energies over each method's lowest": [{"form": 1, "energy, eV": {"r²SCAN": 0.0, "PBEsol": 0.0, "RPBE": 0.0}, "in r²SCAN": {"parts": [{"part": "Cu adatom", "height over the top": -0.26, "straight beneath": "Al, 2.4 down", "neighbours": {"Al": "1 at 2.41, 2 at 2.44, 1 at 2.59", "Cu": "2 at 2.68, 1 at 2.83"}}], "structure": {"elements, in order": "Al15Cu15Al24Cu28", "positions": [[0.1046, 0.1257, 6.5619], [2.5605, 5.5858, 7.631], [0.5877, 2.6338, 7.8976], [3.3333, 2.1975, 8.7229], [0.0563, 5.4359, 8.9895], [-1.1997, 6.3161, 6.5619], [8.8837, 5.5858, 7.631], [-0.7166, 8.8242, 7.8976], [2.029, 8.3879, 8.7229], [6.3795, 5.4359, 8.9895], [5.1235, 6.3161, 6.5619], [-3.7627, 5.5858, 7.631], [5.6066, 8.8242, 7.8976], [8.3522, 8.3879, 8.7229], [-6.2669, 5.4359, 8.9895], [0.5815, 4.7362, 6.5], [2.614, 3.2209, 6.5619], [-2.9808, 7.896, 6.6237], [4.6936, 4.0899, 7.7394], [-2.0768, 6.9318, 8.881], [6.9047, 4.7362, 6.5], [1.3097, 9.4113, 6.5619], [3.3423, 7.896, 6.6237], [3.3893, 10.2803, 7.7394], [4.2463, 6.9318, 8.881], [-5.7417, 4.7362, 6.5], [-3.7092, 3.2209, 6.5619], [-1.6766, 1.7056, 6.6237], [-1.6296, 4.0899, 7.7394], [-0.7726, 0.7414, 8.881], [3.8007, 4.6839, 10.0218], [1.231, 3.911, 11.1607], [-2.0425, 7.2005, 11.4309], [-5.5217, 6.7446, 12.2145], [5.0979, 3.7515, 12.3574], [3.6464, 12.1584, 13.9853], [2.6989, 5.4242, 15.0192], [2.5237, 10.8728, 10.0509], [-0.0501, 10.0785, 11.1748], [4.2465, 7.1562, 11.3627], [0.7213, 6.7815, 12.2186], [3.7447, 9.8908, 12.495], [1.3367, 9.2829, 13.8561], [-1.3584, 5.9638, 14.0394], [8.9352, 5.5312, 15.0103], [-2.497, 4.6924, 10.0644], [6.2636, 10.1208, 11.167], [-0.762, 0.974, 11.384], [7.1214, 6.6565, 12.1773], [-1.267, 3.7236, 12.4765], [-3.6383, 3.1532, 13.8595], [4.9859, 6.0974, 13.9461], [-3.7255, 5.5297, 15.0416], [2.5873, 3.0712, 13.7644], [-0.7356, 3.0991, 9.9549], [1.295, 1.5854, 10.0767], [-4.2765, 6.2844, 10.1091], [3.3641, 2.4767, 11.2189], [2.9588, 5.2393, 12.3324], [0.4042, 2.1357, 13.3132], [9.3448, 7.575, 13.4844], [0.7265, 4.6675, 13.5811], [-5.5409, 6.9856, 14.6037], [5.596, 3.0982, 9.95], [-0.0083, 7.7698, 10.0578], [2.0343, 6.2872, 10.128], [2.0562, 8.6691, 11.2312], [9.2902, 5.2138, 12.3567], [-0.941, 8.3675, 13.5379], [-3.2889, 7.604, 13.5825], [7.0159, 4.6436, 13.6718], [0.8734, 6.9508, 14.6193], [4.2891, 9.2876, 9.9583], [6.3138, 7.7799, 10.0894], [8.3758, 6.2805, 10.0955], [-2.9746, 2.4753, 11.2348], [-3.3448, 5.2729, 12.3644], [5.5271, 8.3676, 13.184], [3.0247, 7.5608, 13.4838], [-5.6023, 4.6584, 13.5903], [7.1657, 7.0507, 14.5631], [4.702, 3.8052, 14.7354]]}}}, {"form": 2, "energy, eV": {"r²SCAN": 0.11, "PBEsol": 0.04, "RPBE": 0.2}, "in r²SCAN": {"parts": [{"part": "Cu on Al's site", "site's depth under the top": 1.0}, {"part": "Al adatom", "height over the top": -0.1, "straight beneath": "Al, 2.6 down", "neighbours": {"Cu": "2 at 2.55, 1 at 2.69, 1 at 2.76", "Al": "1 at 2.62, 1 at 2.70, 1 at 2.75"}}], "the parts' distances from each other, from an antisite's lattice site": [2.37], "its vibrations' entropy over form 1's, in k": 0.7, "its share of these defects at 300 °C": 0.18}}, {"form": 3, "energy, eV": {"r²SCAN": 0.65, "PBEsol": 0.63, "RPBE": 0.66}, "in r²SCAN": {"parts": [{"part": "Cu adatom", "height over the top": -0.39, "straight beneath": "no atom", "neighbours": {"Cu": "1 at 2.30, 1 at 2.50, 2 at 2.58", "Al": "1 at 2.60, 1 at 2.68, 1 at 2.94"}}], "other atoms far off any site, with that distance": [["Cu", 0.86]]}}, {"form": 4, "energy, eV": {"r²SCAN": 0.75, "PBEsol": 0.75, "RPBE": 0.64}, "in r²SCAN": {"parts": [{"part": "Cu adatom", "height over the top": 0.46, "straight beneath": "no atom", "neighbours": {"Al": "1 at 2.31, 1 at 2.53", "Cu": "1 at 2.45, 1 at 2.53, 1 at 2.61"}}]}}, {"form": 5, "energy, eV": {"r²SCAN": 0.83, "PBEsol": 0.84, "RPBE": 0.74}, "in r²SCAN": {"parts": [{"part": "Cu adatom", "height over the top": 0.41, "straight beneath": "Al, 4.1 down", "neighbours": {"Al": "1 at 2.33, 1 at 2.47", "Cu": "1 at 2.40, 1 at 2.54, 1 at 2.94"}}]}}], "hops, with energies likewise": [{"hop": 1, "from form": 1, "to form": 3, "moves": ["Cu goes 2.13 Å", "Cu goes 1.16 Å, from Cu's site to off the sites"], "saddle, eV": {"r²SCAN": 0.75, "PBEsol": 0.72, "RPBE": 0.73}, "r²SCAN Vineyard prefactor from form 1, THz": 9.2}, {"hop": 2, "from form": 3, "to form": 5, "moves": ["Cu goes 1.63 Å", "Cu goes 1.02 Å, from off the sites to Cu's site"], "saddle, eV": {"r²SCAN": 0.9, "PBEsol": 0.91, "RPBE": 0.86}, "r²SCAN Vineyard prefactor from form 1, THz": 5.7}, {"hop": 3, "from form": 3, "to form": 4, "moves": ["Cu goes 1.87 Å", "Cu goes 1.04 Å, from off the sites to Cu's site"], "saddle, eV": {"r²SCAN": 0.9, "PBEsol": 0.91, "RPBE": 0.85}, "r²SCAN Vineyard prefactor from form 1, THz": 5.7}, {"hop": 4, "from form": 4, "to form": 1, "moves": ["Cu goes 3.46 Å"], "saddle, eV": {"r²SCAN": 1.01, "PBEsol": 1.02, "RPBE": 0.78}, "r²SCAN Vineyard prefactor from form 1, THz": 4.4}, {"hop": 5, "from form": 5, "to form": 1, "moves": ["Cu goes 3.68 Å"], "saddle, eV": {"r²SCAN": 1.1, "PBEsol": 1.14, "RPBE": 0.88}, "r²SCAN Vineyard prefactor from form 1, THz": 6.0}], "directions": {"along [1-10]": {"the hops in one period of r²SCAN's route, each in some orientation and sense": [4, 1, 3], "limiting hop": {"r²SCAN": 4, "PBEsol": 4, "RPBE": 3}, "migration barrier, eV": {"r²SCAN": 1.01, "PBEsol": 1.02, "RPBE": 0.85, "spread": "0.17 eV, or 18% of their mean size"}, "activation energy, with its formation, eV": {"r²SCAN": 1.41, "PBEsol": 1.45, "RPBE": 1.13, "spread": "0.31 eV, or 23% of their mean size"}, "rates": {"r²SCAN unstable mode, i THz": 1.6, "r²SCAN Vineyard prefactor from form 1, in the fixed cell, THz": 4.4, "prefactor in a method with another limiting hop or lowest form, from r²SCAN's vibrations of those, as used, THz": {"RPBE": 5.7}, "log10 of the passages over one such saddle each way, per second, over the number of defects in the lowest form": {"100 °C": {"r²SCAN": -1.0, "PBEsol": -1.1, "RPBE": 1.3, "spread": 2.4}, "300 °C": {"r²SCAN": 3.8, "PBEsol": 3.7, "RPBE": 5.3, "spread": 1.6}, "400 °C": {"r²SCAN": 5.1, "PBEsol": 5.0, "RPBE": 6.4, "spread": 1.4}}}, "log10 of the defect's own diffusion coefficient at 300 °C, in cm²/s": {"r²SCAN": -10.7, "PBEsol": -11.0, "RPBE": -9.3}, "log10 of δD, in cm³/s": {"100 °C": {"r²SCAN": -28.9, "PBEsol": -29.4, "RPBE": -25.2, "spread": 4.2}, "300 °C": {"r²SCAN": -22.3, "PBEsol": -22.7, "RPBE": -19.9, "spread": 2.8}, "400 °C": {"r²SCAN": -20.5, "PBEsol": -20.8, "RPBE": -18.5, "spread": 2.3}}, "limiting saddle, in r²SCAN": {"moving atoms": [{"element": "Cu", "off the straight line": 0.65, "neighbours": {"Al": "1 at 2.29, 1 at 2.44", "Cu": "1 at 2.52"}}], "structure": {"elements, in order": "Al15Cu15Al24Cu28", "positions": [[0.1046, 0.1257, 6.5619], [2.5605, 5.5858, 7.631], [0.5877, 2.6338, 7.8976], [3.3333, 2.1975, 8.7229], [0.0563, 5.4359, 8.9895], [-1.1997, 6.3161, 6.5619], [8.8837, 5.5858, 7.631], [-0.7166, 8.8242, 7.8976], [2.029, 8.3879, 8.7229], [6.3795, 5.4359, 8.9895], [5.1235, 6.3161, 6.5619], [-3.7627, 5.5858, 7.631], [5.6066, 8.8242, 7.8976], [8.3522, 8.3879, 8.7229], [-6.2669, 5.4359, 8.9895], [0.5815, 4.7362, 6.5], [2.614, 3.2209, 6.5619], [-2.9808, 7.896, 6.6237], [4.6936, 4.0899, 7.7394], [-2.0768, 6.9318, 8.881], [6.9047, 4.7362, 6.5], [1.3097, 9.4113, 6.5619], [3.3423, 7.896, 6.6237], [3.3893, 10.2803, 7.7394], [4.2463, 6.9318, 8.881], [-5.7417, 4.7362, 6.5], [-3.7092, 3.2209, 6.5619], [-1.6766, 1.7056, 6.6237], [-1.6296, 4.0899, 7.7394], [-0.7726, 0.7414, 8.881], [3.8286, 4.6926, 10.0511], [1.2346, 3.9234, 11.1357], [-2.0386, 7.1591, 11.3775], [-5.5449, 6.7455, 12.2234], [5.0856, 3.729, 12.451], [2.6221, 3.0904, 13.5251], [3.6593, 12.1903, 14.029], [2.6215, 5.4479, 15.0859], [2.5226, 10.8777, 10.0545], [-0.0549, 10.0947, 11.1729], [4.2545, 7.1801, 11.3917], [0.7605, 6.7405, 12.1859], [3.7425, 9.9118, 12.5159], [1.3503, 9.305, 13.8721], [-1.3707, 5.9871, 13.9993], [8.9268, 5.5381, 15.0165], [-2.5098, 4.6818, 10.045], [6.2486, 10.1019, 11.1876], [-0.7583, 0.98, 11.3972], [7.1092, 6.7129, 12.1935], [-1.286, 3.7175, 12.4826], [-3.6686, 3.1468, 13.8788], [4.9657, 6.0013, 13.9757], [-3.7351, 5.5812, 15.038], [-0.7389, 3.0936, 9.9571], [1.2941, 1.5832, 10.0734], [-4.2834, 6.2787, 10.1178], [3.3897, 2.4603, 11.1828], [2.9643, 5.2692, 12.3782], [0.3784, 2.1536, 13.3495], [9.3242, 7.5778, 13.4961], [0.7, 4.6692, 13.5669], [-5.5115, 7.1033, 14.6545], [5.5988, 3.1051, 9.9563], [-0.001, 7.7814, 10.059], [2.0486, 6.282, 10.1208], [2.0589, 8.6765, 11.2384], [9.2991, 5.2318, 12.3544], [-0.8569, 8.3444, 13.3127], [-3.2776, 7.5757, 13.4649], [7.0457, 4.6599, 13.6071], [0.8385, 6.9815, 14.5769], [4.2865, 9.2884, 9.9648], [6.3124, 7.7789, 10.0777], [8.371, 6.2833, 10.1068], [-2.9749, 2.4838, 11.2264], [-3.3561, 5.2422, 12.3551], [5.4768, 8.3606, 13.2765], [3.0337, 7.5709, 13.5429], [-5.6045, 4.6885, 13.613], [7.1308, 7.0248, 14.5845], [2.4391, 3.1289, 15.8108]]}}}, "across [1-10]": {"the hops in one period of r²SCAN's route, each in some orientation and sense": [5, 1, 2], "limiting hop": {"r²SCAN": 5, "PBEsol": 5, "RPBE": 5}, "migration barrier, eV": {"r²SCAN": 1.1, "PBEsol": 1.14, "RPBE": 0.88, "spread": "0.26 eV, or 25% of their mean size"}, "activation energy, with its formation, eV": {"r²SCAN": 1.5, "PBEsol": 1.57, "RPBE": 1.16, "spread": "0.40 eV, or 28% of their mean size"}, "rates": {"r²SCAN unstable mode, i THz": 1.4, "r²SCAN Vineyard prefactor from form 1, in the fixed cell, THz": 6.0, "log10 of the passages over one such saddle each way, per second, over the number of defects in the lowest form": {"100 °C": {"r²SCAN": -2.1, "PBEsol": -2.6, "RPBE": 0.9, "spread": 3.5}, "300 °C": {"r²SCAN": 3.1, "PBEsol": 2.8, "RPBE": 5.1, "spread": 2.3}, "400 °C": {"r²SCAN": 4.5, "PBEsol": 4.2, "RPBE": 6.2, "spread": 2.0}}}, "log10 of the defect's own diffusion coefficient at 300 °C, in cm²/s": {"r²SCAN": -11.4, "PBEsol": -12.0, "RPBE": -9.6}, "log10 of δD, in cm³/s": {"100 °C": {"r²SCAN": -30.1, "PBEsol": -30.9, "RPBE": -25.7, "spread": 5.2}, "300 °C": {"r²SCAN": -23.0, "PBEsol": -23.6, "RPBE": -20.3, "spread": 3.3}, "400 °C": {"r²SCAN": -21.1, "PBEsol": -21.5, "RPBE": -18.8, "spread": 2.7}}, "limiting saddle, in r²SCAN": {"moving atoms": [{"element": "Cu", "off the straight line": 0.85, "neighbours": {"Al": "1 at 2.28, 1 at 2.44", "Cu": "1 at 2.57"}}], "structure": {"elements, in order": "Al15Cu15Al24Cu28", "positions": [[0.1046, 0.1257, 6.5619], [2.5605, 5.5858, 7.631], [0.5877, 2.6338, 7.8976], [3.3333, 2.1975, 8.7229], [0.0563, 5.4359, 8.9895], [-1.1997, 6.3161, 6.5619], [8.8837, 5.5858, 7.631], [-0.7166, 8.8242, 7.8976], [2.029, 8.3879, 8.7229], [6.3795, 5.4359, 8.9895], [5.1235, 6.3161, 6.5619], [-3.7627, 5.5858, 7.631], [5.6066, 8.8242, 7.8976], [8.3522, 8.3879, 8.7229], [-6.2669, 5.4359, 8.9895], [0.5815, 4.7362, 6.5], [2.614, 3.2209, 6.5619], [-2.9808, 7.896, 6.6237], [4.6936, 4.0899, 7.7394], [-2.0768, 6.9318, 8.881], [6.9047, 4.7362, 6.5], [1.3097, 9.4113, 6.5619], [3.3423, 7.896, 6.6237], [3.3893, 10.2803, 7.7394], [4.2463, 6.9318, 8.881], [-5.7417, 4.7362, 6.5], [-3.7092, 3.2209, 6.5619], [-1.6766, 1.7056, 6.6237], [-1.6296, 4.0899, 7.7394], [-0.7726, 0.7414, 8.881], [3.8212, 4.6921, 10.0442], [1.2325, 3.912, 11.1395], [-2.1157, 7.2193, 11.3345], [-5.5541, 6.6997, 12.1826], [5.0429, 3.7228, 12.4846], [2.6668, 3.1291, 13.8926], [3.6733, 12.1755, 14.0201], [2.5509, 5.5621, 15.023], [2.5189, 10.8765, 10.0476], [-0.0732, 10.0986, 11.1809], [4.2463, 7.1761, 11.3971], [0.8667, 6.7621, 12.2339], [3.7515, 9.8988, 12.5251], [1.3314, 9.2848, 13.8873], [-1.3418, 5.9645, 13.6569], [8.9391, 5.5125, 15.0144], [-2.4976, 4.6849, 10.0637], [6.2497, 10.089, 11.1987], [-0.7589, 0.9615, 11.3894], [7.1025, 6.7089, 12.1992], [-1.2625, 3.6122, 12.4773], [-3.6617, 3.1003, 13.8657], [4.9357, 5.9834, 14.0086], [-3.6393, 5.5434, 15.1063], [-0.7433, 3.0887, 9.9529], [1.2918, 1.5823, 10.066], [-4.2763, 6.2779, 10.1163], [3.3352, 2.4961, 11.2275], [2.978, 5.221, 12.3496], [0.4781, 2.1253, 13.2929], [9.3498, 7.5491, 13.5068], [0.7313, 4.6276, 13.5351], [-5.4673, 6.9943, 14.576], [5.5945, 3.1162, 9.9446], [-0.0062, 7.7803, 10.084], [2.0417, 6.2883, 10.111], [2.0567, 8.7017, 11.2275], [9.301, 5.2164, 12.3539], [-0.8606, 8.3555, 13.2411], [-3.3143, 7.5873, 13.4607], [7.034, 4.6522, 13.6085], [0.689, 6.989, 14.6737], [4.2898, 9.2905, 9.9645], [6.3086, 7.7732, 10.0765], [8.3698, 6.2838, 10.1079], [-2.9844, 2.4724, 11.2225], [-3.3529, 5.2276, 12.3844], [5.4656, 8.3357, 13.3059], [3.0072, 7.5711, 13.5183], [-5.5764, 4.6548, 13.6433], [7.1314, 6.9917, 14.5905], [6.1454, 0.1612, 15.9022]]}}}}, "for reference, copper's adatom on (111), calculated alike": {"migration barrier, eV": {"r²SCAN": 0.05, "PBEsol": 0.05, "RPBE": 0.05}, "activation energy, with its formation, eV": {"r²SCAN": 0.94, "PBEsol": 0.99, "RPBE": 0.75}}, "doubts": ["Some of these results are doubtful; see the notes after them."], "notes_on_the_results": {"doubts": ["We chose this cut among ideal ones. ", "In r²SCAN the Al adatom on (11-1) forms for under 0.15 eV, so in equilibrium this face wouldn't stay in this form.", "In r²SCAN the Cu vacancy on (11-1) forms for under 0.15 eV, so in equilibrium this face wouldn't stay in this form."]}, "run_times": ["r²SCAN relaxation of the crystal, and its stresses in each functional, in the DFT code (10 atoms): 344 s on 16 vCPUs (AMD EPYC).", "r²SCAN relaxation of the clean face in the DFT code (27 atoms): 41 s on 16 vCPUs (Intel Xeon).", "r²SCAN relaxation, 6 runs (81 to 82 atoms): 9 to 14 s each on one H100.", "r²SCAN single point, with a search for lower electronic states, in the DFT code, 6 runs (81 to 82 atoms): 21 to 34 s each on one H100.", "PBEsol single point, with a search for lower electronic states, in the DFT code, 6 runs (81 to 82 atoms): 12 to 14 s each on one H100.", "RPBE single point, with a search for lower electronic states, in the DFT code, 7 runs (81 to 82 atoms): 13 to 27 s each on one H100.", "r²SCAN vibrations in the DFT code (81 atoms): 135 s on one H100.", "search for forms and paths on a learned potential (82 atoms): 932 s on 16 vCPUs (Intel Xeon).", "r²SCAN single points on proposed structures in the DFT code, 7 runs (82 atoms): 12 to 29 s each on one H100.", "r²SCAN climbing-image elastic band in the DFT code, 5 runs (82 atoms): 19 to 42 s each on one H100.", "PBEsol single point, with a search for lower electronic states, in the DFT code, 5 runs (82 atoms): 162 to 310 s each on 16 vCPUs (Intel Xeon).", "r²SCAN single point, with a search for lower electronic states, in the DFT code, 5 runs (82 atoms): 402 to 1,485 s each on 16 vCPUs (AMD EPYC, Intel Xeon).", "RPBE single point, with a search for lower electronic states, in the DFT code, 4 runs (82 atoms): 113 to 267 s each on 16 vCPUs (AMD EPYC, Intel Xeon).", "r²SCAN vibrations, for some of the atoms, in the DFT code, 12 runs (82 atoms): 91 to 116 s each on one H100.", "search for forms and paths on a learned potential (82 atoms): 1,053 s on 32 vCPUs (AMD EPYC)."]}